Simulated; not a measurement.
{"formula": "Zr5CrSb2", "space_group": "I4/mcm", "property": "plasma frequency and Fermi velocity", "method": {"name": "r²SCAN", "program": "The DFT code and BoltzTraP2 26.3.1", "known_error": "In our tests on 28 metals, its plasma frequencies missed the measured ones by 13% in the median and were mostly too high, most of all in the magnets Fe and FeSn, at 1.7 and 2.6 times the measured."}, "notes": ["BoltzTraP2 interpolated the bands from 430 irreducible k-points. The sums over the Fermi surface are at 300 K, without spin–orbit coupling. The plasma frequency is Drude's, unscreened. All electrons are taken to have one mean free path λ, which isn't calculated. Correlations that make electrons heavier are left out.", "These are the figures of the magnetic order that is given, and can change much with that order.", "The remaining notes are on the crystal's structure and ground state.", "r²SCAN puts the magnetic metals Cr, Fe and Co too low in energy beside many of their compounds, so one that has been made can seem unstable, most of all where that element is among its competing phases.", "r²SCAN can give a metal moments that are too large, or that the real one lacks, and can choose the wrong order."], "values": {"plasma_frequency_eV": 2.21, "rms_fermi_velocity_1e5_m_per_s": 2.31, "resistivity_times_mean_free_path_1e-16_ohm_m2": 25.8, "lowest_plasma_frequency_eV": 1.63, "highest_plasma_frequency_eV": 3.05, "resistivity_times_mean_free_path_along_best_axis_1e-16_ohm_m2": 14.9, "resistivity_times_mean_free_path_along_worst_axis_1e-16_ohm_m2": 40.8}, "structure": {"cell": {"a": 11.163, "c": 5.559}, "sites": [["Zr", "4b", 0, 0.5, 0.25], ["Zr", "16k", 0.0762, 0.2099, 0], ["Cr", "4a", 0, 0, 0.25], ["Sb", "8h", 0.1622, 0.6622, 0]], "relaxed_in": "r²SCAN", "starting_structure": "a calculated one from the Materials Project"}, "ground_state": {"method": "r²SCAN", "program": "dft", "energy_above_hull_meV_per_atom": 33, "magnetic_order": "antiferromagnetic"}, "notes_on_the_results": {"notes": ["The plasma frequency is 1.63 eV in the ab plane and 3.05 along c, with a root mean square of 2.21. On their own k-mesh, these sums have 0.76 states per eV and atom at the Fermi level.", "The resistivity times λ is 40.8 × 10⁻¹⁶ Ω m² in the ab plane and 14.9 along c, with a harmonic mean of 25.8."]}, "run_times": {"this_property": ["r²SCAN single point with band energies, 7 runs (16 atoms, 320 k-points, spin-polarised): from 71 s (bands at 42 k-points) to 8.4 min (bands at 320 k-points) on 16 vCPUs, summing to 20 min.", "BoltzTraP2, band interpolation and Boltzmann transport, 4 runs (16 atoms, 18 bands): from 3 s (42 irreducible k-points) to 5 s (430 irreducible k-points) on 4 vCPUs (AMD EPYC), summing to 15 s.", "Together these used 5.5 vCPU-hours."]}}